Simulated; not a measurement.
{"conductor": "IrAl (CsCl type)", "boundary": "Σ3 (111)[1-10] symmetric tilt boundary", "disorientation_deg": 60, "series": ["The resistance of grain boundaries in IrAl (CsCl type): symmetric tilt about [1-10]", "The resistance of grain boundaries in IrAl (CsCl type): symmetric tilt about [11-2]", "The resistance of grain boundaries in IrAl (CsCl type): twist on (111)", "The resistance of grain boundaries in IrAl (CsCl type): the misorientation of the (111) twin, on other planes through [1-10]", "The resistance of the Σ3 (111)[1-10] symmetric tilt boundary in cubic conductors"], "method": "Landauer transmission at zero bias between two semi-infinite perfect crystals, from plane-wave PAW DFT in our DFT code, in r²SCAN, PBEsol, LAK (the meta-GGA of Lebeda, Aschebrock and Kümmel) and PBEsol+SOC (with spin–orbit coupling), all on one structure. The junction's potential comes from a slab of 57 atoms, with about 15 Å or more of each crystal, k-points that span 38 Å or more, a Gaussian smearing of 0.1 eV and no search for lower electronic states. The program then solved that slab again with Fermi–Dirac occupations at 300 K, on k-points that it chose for an error of 1% in the resistance (127 inequivalent ones in r²SCAN, where the table of runs counts the first run's). Each crystal's potential comes from a bulk run of its own. The plane waves fade out smoothly around 570 eV in r²SCAN, 330 eV in PBEsol, 570 eV in LAK and 330 eV in PBEsol+SOC. The conductance per area, G, is averaged over the electrons' energies at 300 K, with the atoms at rest, and is summed over 680 inequivalent k-points in r²SCAN, which the program refined. With G₁ and G₂ the perfect crystals' ballistic conductances, the specific resistance is 1/G − (1/G₁ + 1/G₂)/2, a formula that takes the arriving electrons' directions to be randomised. 1 fΩ m² is 10⁻¹⁵ Ω m².", "structure_found_by": "The clean boundary is flat, ordered and at 0 K. 949 trials on interatomic potentials, ranked by the learned potential PET-MAD, proposed its forms, at the crystal's own composition. r²SCAN relaxed the best in a periodic bicrystal, whose boundaries are about 14 Å apart, and this is the lowest that ended soundly, or the simplest that ties with it. It was then set between two perfect crystals at r²SCAN's lattice, which were held at the offset of that bicrystal's grains, and r²SCAN relaxed the 21 Å between them again, in a slab with about 7 Å or more of each.", "tests": "On 15 ordered grain boundaries in 11 conductors, 25 Å of each crystal in the slab changed the resistance by at most 0.5%. Relaxing a region about 10 Å thicker around each of those boundaries changed its resistance by at most 2%. As a second code, SIESTA with TBtrans repeated 200 of our smaller ordered boundaries in PBEsol, on the same structures and by the same formula. Of those, 95 had a guest, and 183 were drawn at random. It gave no result on 2 more. Our DFT code's whole resistance differed from SIESTA's by a median 1.3%, and by at most 20%.", "lab_check": "We found no usable measurement of the resistance of a boundary or fault in such a compound. On elemental metals' clean boundaries this method missed its lab check, as in earlier studies, since real polycrystals resisted up to several times as much.", "doubts": ["Some of these results are doubtful; see the notes after them."], "results": {"r²SCAN": {"specific_resistance_fOhm_m2": 9.51, "conductance_per_fOhm_m2": 0.07853, "perfect_crystal's_ballistic_conductance_per_fOhm_m2": 0.31, "percent_of_channels_reflected": 74.7, "program's_estimate_of_the_k_sum's_error_in_the_conductance_percent": 0.8}, "PBEsol": {"specific_resistance_fOhm_m2": 8.81, "conductance_per_fOhm_m2": 0.08429, "perfect_crystal's_ballistic_conductance_per_fOhm_m2": 0.327, "percent_of_channels_reflected": 74.2, "program's_estimate_of_the_k_sum's_error_in_the_conductance_percent": 0.8}, "LAK": {"specific_resistance_fOhm_m2": 11.1, "conductance_per_fOhm_m2": 0.06849, "perfect_crystal's_ballistic_conductance_per_fOhm_m2": 0.283, "percent_of_channels_reflected": 75.8, "program's_estimate_of_the_k_sum's_error_in_the_conductance_percent": 0.8}, "PBEsol+SOC": {"specific_resistance_fOhm_m2": 10.4, "conductance_per_fOhm_m2": 0.07325, "perfect_crystal's_ballistic_conductance_per_fOhm_m2": 0.308, "percent_of_channels_reflected": 76.2, "program's_estimate_of_the_k_sum's_error_in_the_conductance_percent": 0.8}}, "range_across_methods_as_percent_of_their_mean": 22.7, "resistivity_that_one_such_boundary_across_a_line_every_10_nm_would_add_uOhm_cm": {"r²SCAN": 95.1, "PBEsol": 88.1, "LAK": 111, "PBEsol+SOC": 104}, "copper_calculated_likewise": {"boundary": "Σ5 (210)[001] symmetric tilt boundary", "specific_resistance_fOhm_m2": {"r²SCAN": 0.142, "PBEsol": 0.14, "LAK": 0.146}, "this_boundary's_over_that": {"r²SCAN": 67, "PBEsol": 63, "LAK": 76}}, "the_boundary": {"about": "In r²SCAN, for the clean boundary in the periodic bicrystal. A bond joins unlike atoms within 3.24 Å. An atom is disturbed if its neighbours lie, as a root mean square, over a tenth of the shortest bond from their places in either grain.", "lattice_constants_A": [2.994, 2.994, 2.994], "energy_J_m2": 1.556, "excess_volume_A3_per_A2": 0.63, "repeat's_area_A2": 15.5, "the_boundary's_plane_is": "a mirror", "disturbed_atoms_per_nm2": 32.2, "net_bonds_missing_per_nm2": 12.9, "shortest_distances_A": {"bicrystal": {"Al–Al": 2.98, "Al–Ir": 2.5, "Ir–Ir": 2.58}, "bulk": {"Al–Al": 2.99, "Al–Ir": 2.59, "Ir–Ir": 2.99}}}, "its_electrons": {"method": "r²SCAN", "percent_reflected_at_0.15_eV_below_the_Fermi_level_at_it_and_0.15_eV_above": [69, 75, 74], "least_and_most_Bader_charge_e": {"between_the_crystals": {"Ir": [-2.6, -1.99], "Al": [2.04, 2.33]}, "in_the_lower_crystal": {"Ir": -2.33, "Al": 2.33}}}, "structure": {"repeat_in_the_plane_A": [[4.2336, 0.0, 0.0], [2.1168, 3.6664, 0.0]], "lower_crystal": {"fills_the_heights_below_A": 4.205, "vectors_A": [[-2.1168, 3.6664, 0.0], [-4.2336, 0.0, 0.0], [-2.1168, 1.2221, 1.7284]], "atoms_A": [["Ir", 1.058, 1.833, 4.637], ["Al", 1.058, 1.833, 7.23]]}, "atoms_between_A": [["Ir", 1.058, 1.833, 4.637], ["Al", 3.175, 0.611, 5.495], ["Ir", 3.175, 3.055, 6.355], ["Al", 1.058, 1.833, 7.234], ["Ir", 3.175, 0.611, 8.068], ["Al", 3.175, 3.055, 8.967], ["Ir", 1.058, 1.833, 9.788], ["Al", 3.175, 0.611, 10.674], ["Ir", 3.175, 3.055, 11.481], ["Al", 1.058, 1.833, 12.504], ["Ir", 3.175, 0.611, 13.164], ["Al", 3.175, 3.055, 14.459], ["Ir", 3.175, 0.611, 15.755], ["Al", 1.058, 1.833, 16.415], ["Ir", 3.175, 3.055, 17.438], ["Al", 3.175, 0.611, 18.244], ["Ir", 1.058, 1.833, 19.131], ["Al", 3.175, 3.055, 19.951], ["Ir", 3.175, 0.611, 20.85], ["Al", 1.058, 1.833, 21.684], ["Ir", 3.175, 3.055, 22.563], ["Al", 3.175, 0.611, 23.423], ["Ir", 1.058, 1.833, 24.281]], "upper_crystal": {"fills_the_heights_above_A": 24.713, "vectors_A": [[2.1168, -3.6664, 0.0], [4.2336, 0.0, 0.0], [2.1168, -1.2221, 1.7284]], "atoms_A": [["Ir", 1.058, 1.833, 19.096], ["Al", 1.058, 1.833, 21.689]]}}, "notes_on_the_results": {"doubts": ["In r²SCAN, PBEsol, LAK and PBEsol+SOC: a crystal's potential in the slab strays from its bulk's by over 0.15 eV somewhere, so the slab may be too short.", "In the transmission's longer slab r²SCAN leaves a force of 0.12 eV/Å on a relaxed atom."]}, "run_times": ["r²SCAN relaxation between two leads, in our DFT code (39 atoms): 19 s on 16 vCPUs (AMD EPYC).", "r²SCAN transmission in our DFT code (57 atoms): 468 s on 32 vCPUs (AMD EPYC).", "PBEsol transmission in our DFT code (57 atoms): 231 s on 32 vCPUs (AMD EPYC).", "LAK transmission in our DFT code (57 atoms): 527 s on 32 vCPUs (AMD EPYC).", "PBEsol+SOC transmission in our DFT code (57 atoms): 112 s on one H200."]}